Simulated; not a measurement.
{"series": "Crystals of Pd with 2 ligands bound by 2 O", "what_changes": "the ligands, or the crystal's form", "about": "These values are gathered from the members' own records, and the series may have further members that aren't given here. A pair of members is compared in the methods that have both. The methods disagree on it if two put it in opposite orders, each by more than any stated margin, and it's otherwise too close to tell if one is within that margin. Signs are counted likewise. A percentage is null where the mean size is within the margin. Agreement between methods doesn't show that they're right.", "quantities": [{"quantity": "the static energy of sublimation, in kJ/mol", "methods_and_checks": ["Plane-wave PAW DFT in VASP 6.6.1, at 520 eV, without spin–orbit coupling. rev-vdW-DF2 relaxed the crystal, with its cell and in its starting symmetry unless a mode at Γ proved clearly unstable, and the free molecule. r²SCAN-D4, r²SCAN+rVV10 and, in all but the dearest crystals, PBE0-D4 are single points on those structures. The compound is taken to stay this crystal and to evaporate whole: melting, other crystal forms, the loss of a ligand and decomposition weren't calculated, so a value doesn't show that it can be sublimed. In a check against measurements, rev-vdW-DF2 met our marks for enthalpies and temperatures, but missed our mark for changes between like compounds. They're mostly halides, carbonyls, cyclopentadienyls and β-diketonates, with no amide or alkoxide. Some vibrations, single points and gases' shapes were redone after its first scores. On 69 measured crystals the enthalpy's mean error was 13% in rev-vdW-DF2, 13% in r²SCAN-D4, 19% in r²SCAN+rVV10 and 11% in PBE0-D4, with biases of +8%, +3%, +17% and +3%. Part of that is the measurements', as two of one compound differ by 13% on average, in the 39 that have several. In rev-vdW-DF2 the change between 92 like pairs was off by 14 kJ/mol (81% of its mean size), with the right sign in 40 of the 53 changes of 10 kJ/mol or more. On 29, the kelvins at which a measured pressure is reached were off by 8%, 12%, 8% and 12%, in that order of methods, and the pressures by a mean 1.0, 1.6, 1.0 and 1.7 powers of ten. For the 16 metal-organics, hypothetical packings included, log10 of the calculated pressure over the measured one averaged +1.2, +1.9, +0.1 and +2.4, and 9 M(acac)3's entropies of sublimation were 12 to 20% too high, which r²SCAN+rVV10's high enthalpies offset. Hypothetical packings were off by 24% in 25 enthalpies and 15% in 6 temperatures, in rev-vdW-DF2. The worst temperature, ZrBr4's, was off by -44%."], "members": [{"member": "Pd(acac)2 (acac is CC(=O)C=C(C)[O-]) in P2_1/c, COD 2207229", "rev-vdW-DF2": 126.8, "r²SCAN-D4": 125.6, "r²SCAN+rVV10": 140.0, "PBE0-D4": 119.9}, {"member": "Pd(C7H5O2)2 (C7H5O2 is O=c1cccccc1[O-]) in P2_1/c, COD 2206677", "rev-vdW-DF2": 152.0, "r²SCAN-D4": 155.5, "r²SCAN+rVV10": 166.7, "PBE0-D4": 156.7}, {"member": "Pd(C8H11O2)2 (C8H11O2 is CC(=O)C1=C([O-])CCCC1) in Pbca, COD 7226952", "rev-vdW-DF2": 166.8, "r²SCAN-D4": 156.2, "r²SCAN+rVV10": 174.7, "PBE0-D4": 150.2}], "agreement": {"margin": 2.0, "all methods": {"on_each_member's_sign": {"agree": 3, "disagree": 0}, "on_each_pair's_order": {"agree": 2, "disagree": 1}}, "r²SCAN-D4 against rev-vdW-DF2": {"on_each_member's_sign": {"agree": 3, "disagree": 0}, "on_each_pair's_order": {"agree": 2, "disagree": 0, "too_close_to_tell": 1}, "mean_difference": -2.77, "mean_absolute_difference_as_percent_of_the_mean_size": 3.4, "mean_absolute_difference_in_changes_between_members_as_percent_of_their_mean_size": 35.3}, "r²SCAN+rVV10 against rev-vdW-DF2": {"on_each_member's_sign": {"agree": 3, "disagree": 0}, "on_each_pair's_order": {"agree": 3, "disagree": 0}, "mean_difference": 11.9, "mean_absolute_difference_as_percent_of_the_mean_size": 8.0, "mean_absolute_difference_in_changes_between_members_as_percent_of_their_mean_size": 17.0}, "PBE0-D4 against rev-vdW-DF2": {"on_each_member's_sign": {"agree": 3, "disagree": 0}, "on_each_pair's_order": {"agree": 2, "disagree": 1}, "mean_difference": -6.27, "mean_absolute_difference_as_percent_of_the_mean_size": 6.3, "mean_absolute_difference_in_changes_between_members_as_percent_of_their_mean_size": 53.3}}}, {"quantity": "the temperature at which the crystal's vapour pressure is 133 Pa, in K", "methods_and_checks": ["Plane-wave PAW DFT in VASP 6.6.1, at 520 eV, without spin–orbit coupling. rev-vdW-DF2 relaxed the crystal, with its cell and in its starting symmetry unless a mode at Γ proved clearly unstable, and the free molecule. r²SCAN-D4, r²SCAN+rVV10 and, in all but the dearest crystals, PBE0-D4 are single points on those structures. The compound is taken to stay this crystal and to evaporate whole: melting, other crystal forms, the loss of a ligand and decomposition weren't calculated, so a value doesn't show that it can be sublimed. Every method shares rev-vdW-DF2's harmonic vibrations. The crystal has no thermal expansion or disorder, which overstates the entropy of sublimation and the pressure. The gas is ideal, with one conformer and any mirror image. Above its melting point the real pressure is the liquid's, which is lower. In a check against measurements, rev-vdW-DF2 met our marks for enthalpies and temperatures, but missed our mark for changes between like compounds. They're mostly halides, carbonyls, cyclopentadienyls and β-diketonates, with no amide or alkoxide. Some vibrations, single points and gases' shapes were redone after its first scores. On 69 measured crystals the enthalpy's mean error was 13% in rev-vdW-DF2, 13% in r²SCAN-D4, 19% in r²SCAN+rVV10 and 11% in PBE0-D4, with biases of +8%, +3%, +17% and +3%. Part of that is the measurements', as two of one compound differ by 13% on average, in the 39 that have several. In rev-vdW-DF2 the change between 92 like pairs was off by 14 kJ/mol (81% of its mean size), with the right sign in 40 of the 53 changes of 10 kJ/mol or more. On 29, the kelvins at which a measured pressure is reached were off by 8%, 12%, 8% and 12%, in that order of methods, and the pressures by a mean 1.0, 1.6, 1.0 and 1.7 powers of ten. For the 16 metal-organics, hypothetical packings included, log10 of the calculated pressure over the measured one averaged +1.2, +1.9, +0.1 and +2.4, and 9 M(acac)3's entropies of sublimation were 12 to 20% too high, which r²SCAN+rVV10's high enthalpies offset. Hypothetical packings were off by 24% in 25 enthalpies and 15% in 6 temperatures, in rev-vdW-DF2. The worst temperature, ZrBr4's, was off by -44%."], "members": [{"member": "Pd(acac)2 (acac is CC(=O)C=C(C)[O-]) in P2_1/c, COD 2207229", "rev-vdW-DF2": 423.0, "r²SCAN-D4": 419.0, "r²SCAN+rVV10": 471.0, "PBE0-D4": 399.0}, {"member": "Pd(C7H5O2)2 (C7H5O2 is O=c1cccccc1[O-]) in P2_1/c, COD 2206677", "rev-vdW-DF2": 540.0, "r²SCAN-D4": 553.0, "r²SCAN+rVV10": 595.0, "PBE0-D4": 558.0}, {"member": "Pd(C8H11O2)2 (C8H11O2 is CC(=O)C1=C([O-])CCCC1) in Pbca, COD 7226952", "rev-vdW-DF2": 546.0, "r²SCAN-D4": 510.0, "r²SCAN+rVV10": 573.0, "PBE0-D4": 489.0}], "agreement": {"margin": 5.0, "all methods": {"on_each_member's_sign": {"agree": 3, "disagree": 0}, "on_each_pair's_order": {"agree": 2, "disagree": 1}}, "r²SCAN-D4 against rev-vdW-DF2": {"on_each_member's_sign": {"agree": 3, "disagree": 0}, "on_each_pair's_order": {"agree": 2, "disagree": 1}, "mean_difference": -9.0, "mean_absolute_difference_as_percent_of_the_mean_size": 3.5, "mean_absolute_difference_in_changes_between_members_as_percent_of_their_mean_size": 39.8}, "r²SCAN+rVV10 against rev-vdW-DF2": {"on_each_member's_sign": {"agree": 3, "disagree": 0}, "on_each_pair's_order": {"agree": 2, "disagree": 1}, "mean_difference": 43.3, "mean_absolute_difference_as_percent_of_the_mean_size": 8.6, "mean_absolute_difference_in_changes_between_members_as_percent_of_their_mean_size": 22.8}, "PBE0-D4 against rev-vdW-DF2": {"on_each_member's_sign": {"agree": 3, "disagree": 0}, "on_each_pair's_order": {"agree": 2, "disagree": 1}, "mean_difference": -21.0, "mean_absolute_difference_as_percent_of_the_mean_size": 6.6, "mean_absolute_difference_in_changes_between_members_as_percent_of_their_mean_size": 61.0}}}]}